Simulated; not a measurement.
{"formula": "Ba2NF", "space_group": "Fd-3m", "property": "elastic stiffness", "method": {"name": "r²SCAN, from the stresses under strains of about 1% with the atoms relaxed, at 0 K", "program": "dft", "known_error": "In our tests of r²SCAN on semiconductors and insulators without moments, the bulk modulus was typically 6% from the measured one (167 crystals), and the shear modulus 4%, mostly too high (57)."}, "notes": ["The constants are the independent ones, in Voigt's notation.", "The first three moduli are a polycrystal's, as Hill's means of Reuss's and Voigt's bounds, and they give the sound speeds and the Debye temperature. The hydrostatic bulk modulus is a single crystal's, in the limit of zero pressure. The minimum conductivity is Cahill's estimate of what vibrations alone would carry in the same solid fully disordered, at high temperature, and isn't the crystal's.", "An elastically stable crystal can still have unstable vibrations."], "structure": {"origin_choice": 2, "cell": {"a": 11.356}, "sites": [["Ba", "32e", 0.2427, 0.2427, 0.2427], ["N", "16c", 0, 0, 0], ["F", "16d", 0.5, 0.5, 0.5]], "relaxed_in": "r²SCAN", "starting_structure": "a calculated one from the Open Quantum Materials Database"}, "values": {"bulk_modulus_GPa": 53.4, "shear_modulus_GPa": 27.5, "young_modulus_GPa": 70.4, "poisson_ratio": 0.28, "elastically_stable": true, "elastic_constants_GPa": {"C11": 96.6, "C12": 31.9, "C44": 24.7}, "density_g_per_cm3": 5.58, "hydrostatic_bulk_modulus_GPa": 53.4, "bulk_modulus_bounds_GPa": [53.4, 53.4], "shear_modulus_bounds_GPa": [27.3, 27.8], "universal_anisotropy_index": 0.09, "bulk_over_shear_modulus": 1.94, "young_moduli_along_x_y_z_GPa": [80.8, 80.8, 80.8], "linear_compressibilities_along_x_y_z_per_TPa": [6.23, 6.23, 6.23], "longitudinal_sound_speed_km_per_s": 4.02, "transverse_sound_speed_km_per_s": 2.22, "mean_sound_speed_km_per_s": 2.47, "debye_temperature_K": 259, "minimum_lattice_thermal_conductivity_W_per_m_K": 0.58}, "ground_state": {"method": "r²SCAN", "program": "dft", "energy_above_hull_meV_per_atom": 0, "magnetic_order": "none"}, "notes_on_the_results": {"notes": ["The remaining notes are on the crystal's structure and ground state.", "At its size, the gap in r²SCAN is typically 20 to 40% too narrow, by our tests, and can be under half the real one."]}, "run_times": {"this_property": ["r²SCAN relaxation in a fixed cell for the elastic constants, 2 runs (16 atoms, 4×4×4 k-mesh, 3 steps): 10 to 16 s each on 16 vCPUs."]}}